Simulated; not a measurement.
{"formula": "RbHBrF", "space_group": "Cm", "property": "electric field gradients and quadrupole couplings", "method": {"name": "r²SCAN+rVV10", "program": "dft", "known_error": "In our tests on 74 crystals, 83 quadrupole couplings of various elements lay typically 10% from the measured ones, and within 25% four times in five, though small ones can be far off."}, "notes": ["The gradients are for atoms at rest. Vzz is the tensor's principal value of largest size. A coupling is the size of eQVzz/h, for the isotope's tabulated quadrupole moment Q (Stone, IAEA, INDC(NDS)-0833, 2021).", "Our tests had no ²H.", "The remaining notes are on the crystal's structure and ground state.", "The gap of a halide in r²SCAN+rVV10 is typically 25 to 35% too narrow, by our tests."], "structure": {"cell": {"a": 7.741, "b": 5.161, "c": 4.591, "beta": 90.57}, "sites": [["Rb", "2a", 0, 0, 0], ["H", "2a", 0.4349, 0, 0.2901], ["Br", "2a", 0.6491, 0, 0.5384], ["F", "2a", 0.3497, 0, 0.1315]], "relaxed_in": "r²SCAN+rVV10", "starting_structure": "a calculated one from the Alexandria database"}, "values": {"sites": {"Rb": {"Vzz_1e21_V_per_m2": 2.97, "asymmetry": 0.17, "isotope": "87Rb", "quadrupole_coupling_size_MHz": 9.58, "highest_NQR_line_MHz": 4.81}, "H": {"Vzz_1e21_V_per_m2": 2.81, "asymmetry": 0.04, "isotope": "2H", "quadrupole_coupling_size_MHz": 0.194, "highest_NQR_line_MHz": 0.147}, "Br": {"Vzz_1e21_V_per_m2": 10.5, "asymmetry": 0.21, "Vzz_axis": "towards a neighbouring H", "isotope": "79Br", "quadrupole_coupling_size_MHz": 78.6, "highest_NQR_line_MHz": 39.6}, "F": {"Vzz_1e21_V_per_m2": 20.5, "asymmetry": 0.06}}}, "ground_state": {"method": "r²SCAN+rVV10", "program": "dft", "energy_above_hull_meV_per_atom": 1, "magnetic_order": "none"}, "notes_on_the_results": {"notes": ["By Löwdin's projections, Br's p orbital along the axis of Vzz holds 1.81 electrons, and the two across it 1.94 each on average. These counts move charge from anions to cations, so they compare only between sites with like neighbours, and to about 0.03 electron. In our tests an imbalance of under 0.2 electron followed the gradient poorly."]}, "run_times": {"this_property": ["r²SCAN+rVV10 single point with electric field gradients (4 atoms, 392 k-points): 15 s on 4 vCPUs (Intel Xeon).", "r²SCAN+rVV10 single point (4 atoms, 392 k-points): 13 s on 4 vCPUs (Intel Xeon).", "Together these used 1.9 vCPU-minutes."]}}